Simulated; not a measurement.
{"formula": "K6CdF8", "space_group": "Fm-3m", "property": "effective masses", "method": {"name": "r²SCAN without spin–orbit coupling or phonons, as the bare bands' conductivity masses, averaged over each edge's carriers at 300 K", "program": "The DFT code and BoltzTraP2 26.3.1", "known_error": "We have no test on bands as narrow as its holes', whose masses depend strongly on the functional, and whose real carriers often hop as small polarons, while in our tests the electrons' masses of 12 semiconductors were 8% off HSE06's."}, "notes": ["The distance to the next band is the least at one k-point, among the states within 0.1 eV of the edge.", "A density-of-states mass gives the effective density of states at 300 K, and can lie under the conductivity mass where a band isn't parabolic.", "Values are capped at 50 mₑ. A heavier mass is only rough, and the interpolation's noise can make it far too light.", "The remaining notes are on the crystal's structure and ground state.", "The gap of a halide in r²SCAN is typically 25 to 35% too narrow, by our tests."], "caution": "Some of these results are doubtful; see the notes after them.", "values": {"electron_mass_mₑ": 0.62, "electron_density_of_states_mass_mₑ": 0.62, "effective_density_of_conduction_states_at_300_K_per_cm3": 1.2e+19, "conduction_bottom_at": "Γ", "distance_to_the_next_conduction_band_eV": 2.49, "hole_mass_mₑ": "over 50", "hole_density_of_states_mass_mₑ": 30, "effective_density_of_valence_states_at_300_K_per_cm3": 4.2e+21, "valence_top_at": "X", "distance_to_the_next_valence_band_eV": 0.0}, "structure": {"cell": {"a": 10.55}, "sites": [["K", "24d", 0, 0.25, 0.25], ["Cd", "4a", 0, 0, 0], ["F", "8c", 0.25, 0.25, 0.25], ["F", "24e", 0.2133, 0, 0]], "relaxed_in": "r²SCAN", "starting_structure": "a calculated one, made by putting other elements into a structure from the Materials Project or the Crystallography Open Database and relaxing it with the learned potential PET-OMat"}, "ground_state": {"method": "r²SCAN", "program": "dft", "energy_above_hull_meV_per_atom": 3, "magnetic_order": "none"}, "notes_on_the_results": {"notes": ["Holes, whose edge lies at X: 53 mₑ in all directions. Their density-of-states mass, with all bands and valleys, is 30.4 mₑ. At the edge's own wavevector, the next band lies 0.09 eV lower. Among the states within 0.1 eV of the edge, that vertical distance falls to zero.", "A check of the slopes at some points suggests that the interpolation makes the holes about 8% too light."]}, "run_times": {"this_property": ["r²SCAN single point with band energies, 3 runs (15 atoms, 3×3×3 k-mesh): from 6 s (bands at 16 k-points) to 26 s (bands at 50 k-points) on 4 vCPUs, summing to 39 s.", "r²SCAN single point with band energies, 2 runs (15 atoms, 3×3×3 k-mesh, bands at 320 k-points): 11 to 13 s each on 16 vCPUs (AMD EPYC).", "BoltzTraP2, band interpolation and Boltzmann transport (15 atoms, 3 bands, 54 irreducible k-points): 4 s on 4 vCPUs (AMD EPYC).", "Together these used 9.3 vCPU-minutes."]}}